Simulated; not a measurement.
{"formula": "SrBeF4", "space_group": "P2_1/c", "property": "orbital make-up of the electronic states", "method": {"name": "r²SCAN, with Löwdin's projections of the states", "program": "our DFT code", "known_error": "In our tests on 61 crystals, our DFT code and VASP agreed within 0.05 eV on a centre and 1 point on a share nine times in ten, but another choice of orbitals often changes a share by 10 to 60% of itself, and typically moves a centre by 0.1 eV, or by 0.3 for an early metal's d and 0.7 for a metal's p."}, "notes": ["Our DFT code projects the states on free atoms' orbitals, made orthogonal by Löwdin's method, and our own script averages over energy, so counts and shares are approximate.", "A shell's centre is the mean energy of the middle 80% of its filled states, over all its element's atoms, and its marks are the means around their 10% and 90% points. Its count includes its share of the bonds, so a formally empty shell has one too.", "What a shell has below the lowest energy that is counted, as in the 2s bands of N, O and F, is left out, so its count can be short.", "Energies are from the valence-band top, and states are counted down to −12 eV. A shell may have gaps between its marks, so its centre is a mean and needn't be a level. Weight in a distant band can pull a mark far out, and the centre too.", "The shares of the highest filled and the lowest empty state are means over any states that are degenerate with them. Those within 0.3 eV can differ, since a flatter band nearby can outweigh that state.", "The empty d shell of Sr is projected on for the shares, and not for the counts.", "The d shell of Sr is wide enough to take in part of the neighbours' states, so its weight in the filled states can be too high.", "The remaining notes are on the crystal's structure and ground state.", "The gap of a halide in r²SCAN is typically 25 to 35% too narrow, by our tests."], "caution": "Some of these results are doubtful; see the notes after them.", "values": {"filled_shells": {"F 2p": {"electrons_per_atom": 5.7, "centre_eV": -1.39, "lower_mark_eV": -3.0, "upper_mark_eV": -0.3}}, "shares_within_0.3_eV_of_the_valence_band_top_percent": {"F 2p": 99, "Sr 4d": 1, "the rest": 1}, "shares_within_0.3_eV_of_the_conduction_band_bottom_percent": {"Sr 4d": 3, "F 2p": 1, "the rest": 96}, "shares_of_the_highest_filled_state_percent": {"F 2p": 99}, "shares_of_the_lowest_empty_state_percent": {"Sr 4d": 2, "the rest": 98}}, "structure": {"cell": {"a": 5.315, "b": 8.209, "c": 8.572, "beta": 127.76}, "sites": [["Sr", "4e", 0.0357, 0.1907, 0.3334], ["Be", "4e", 0.4318, 0.5475, 0.6835], ["F", "4e", 0.2064, 0.0889, 0.6794], ["F", "4e", 0.2395, 0.6811, 0.528], ["F", "4e", 0.3036, 0.5464, 0.8047], ["F", "4e", 0.4105, 0.1221, 0.1009]], "relaxed_in": "r²SCAN", "starting_structure": "a calculated one from the Materials Project"}, "ground_state": {"method": "r²SCAN", "program": "our DFT code", "energy_above_hull_meV_per_atom": 7, "magnetic_order": "none"}, "notes_on_the_results": {"notes": ["The rest of the states lies in shells that aren't named, such as most elements' outer s, or in no orbital, as between the atoms. At the conduction-band bottom it is so large that the named shells are a poor description. Most metals' empty p shells aren't projected on, so their neighbours' counts and shares take in part of that weight.", "The remaining notes are on the crystal's structure and ground state.", "The crystal lies 7 meV per atom above another structure of this formula, one built by analogy with a form of SrBeH₄, in space group P2_1/c too but with its atoms arranged differently."]}, "run_times": {"this_property": ["Our DFT code, r²SCAN single point with density of states, 2 runs (24 atoms, 60 k-points, 616-point k-mesh for the density of states): 32 to 36 s each on 16 vCPUs (AMD EPYC).", "Of these, the runs added for the analysis of the shells (methods run: r²SCAN) used 9.6 vCPU-minutes.", "Of these, the runs added for the analysis of the band edges (methods run: r²SCAN) used 8.5 vCPU-minutes.", "A calculation may also rest on runs that weren't added for it."]}}